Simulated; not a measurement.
{"formula": "Pr3Si6N11", "space_group": "P4bm", "property": "band gap under pressure", "method": {"name": "r²SCAN, from cells of slightly less and more volume with the shape and atoms relaxed, at 0 K", "program": "our DFT code", "known_error": "In our tests of r²SCAN on nine mostly stiff crystals without moments, the gap's dE/d ln V was on average 1.0 eV from the measured one and its dE/dP 7 meV per GPa, though a soft crystal's error per GPa can be many times that; none of those tests used our PAW files with 4f in the core."}, "notes": ["With 4f held in the core, the band edges are those of the other electrons, and the real crystal may have a 4f level between them.", "The remaining notes are on the crystal's structure and ground state.", "Pr is calculated as trivalent, with its 4f electrons held in the core, so their moment and levels are left out. Its PAW file is pslibrary's, regenerated with an added f projector that was set by agreement with VASP.", "The gap in r²SCAN is usually too narrow, but the 4f levels that are left out, above all Pr's and Tb's, can really lie inside a wide gap, and make the real one narrower still."], "caution": "Some of these results are doubtful; see the notes after them.", "structure": {"cell": {"a": 10.131, "c": 4.861}, "sites": [["Pr", "2a", 0, 0, 0], ["Pr", "4c", 0.1817, 0.6817, 0.0173], ["Si", "4c", 0.383, 0.883, 0.0502], ["Si", "8d", 0.0788, 0.2093, 0.5404], ["N", "2b", 0.5, 0, 0.0774], ["N", "4c", 0.3464, 0.8464, 0.7046], ["N", "8d", 0.0754, 0.2312, 0.188], ["N", "8d", 0.0797, 0.8211, 0.6489]], "relaxed_in": "r²SCAN", "starting_structure": "a measured one from the Crystallography Open Database"}, "values": {"gap_slope_with_pressure_meV_per_GPa": 2.1, "gap_slope_with_log_volume_eV": -0.35, "least_direct_gap_slope_with_log_volume_eV": -0.35, "hydrostatic_bulk_modulus_GPa": 162}, "ground_state": {"method": "r²SCAN", "program": "our DFT code", "energy_above_hull_meV_per_atom": 0, "band_gap_eV": 3.35, "magnetic_order_without_4f_moments": "none"}, "notes_on_the_results": {"notes": ["With 2% less and more volume (steps of 0.02 in ln V), and the shape and atoms relaxed, the pressure changes by +3.33 and −3.16 GPa, which is a bulk modulus of 162 GPa. Each 1% of volume changes a by 0.30% and c by 0.40%.", "The r²SCAN gap changes by +7 meV when squeezed and by −6 meV when stretched, so dE/d ln V is −0.35 eV and dE/dP is 2.1 meV per GPa.", "The gap stays direct, so the least direct gap has nearly the same slope.", "A slope of under 1 eV in the volume is within the method's error, so even its sign is unsure."]}, "run_times": {"this_property": ["Our DFT code, r²SCAN relaxation in a fixed cell, 5 runs (40 atoms, 72 k-points): from 17 s (3 steps) to 42 s (5 steps) on 16 vCPUs (AMD EPYC), summing to 2.5 min.", "Our DFT code, r²SCAN single point with band energies, 3 runs (40 atoms, 24 k-points): from 11 s (bands at 11 k-points) to 21 s (bands at 40 k-points) on 16 vCPUs (AMD EPYC), summing to 48 s.", "Together these used 53 vCPU-minutes."]}}